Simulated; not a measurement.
{"formula": "AlSe2", "space_group": "C2/m", "property": "band gap", "method": {"name": "HSE06, without phonons or spin–orbit coupling, but for the values that name the coupling", "program": "dft", "known_error": "In our tests on 150 semiconductors to which it gave 1 to 4 eV, HSE06 missed the measured gap by 0.3 eV on average, and was up to about 1 eV too narrow in ionic ones."}, "notes": ["HSE06's band edges were sought on its k-mesh, at points where the ground state's bands lie at or near their edges, and where its own levels pointed to a narrower gap. So a place that symmetry doesn't fix is usually taken from those bands, and is only rough.", "Coordinates of k are in the reciprocal axes of the conventional cell."], "values": {"band_gap_eV": 1.7, "gap_type": "indirect", "valence_top_at": "Γ", "conduction_bottom_at": "near k = (0.33, 0, 0.19)", "least_direct_gap_eV": 1.81, "least_direct_gap_at": "near k = (0.27, 0, 0.18)", "band_gap_with_spin_orbit_eV": 1.69}, "structure": {"cell": {"a": 14.342, "b": 3.58, "c": 5.741, "beta": 100.56}, "sites": [["Al", "4i", 0.1574, 0, 0.5071], ["Se", "4i", 0.3094, 0, 0.7738], ["Se", "4i", 0.4395, 0, 0.321]], "relaxed_in": "r²SCAN+rVV10", "starting_structure": "a calculated one from the Alexandria database"}, "ground_state": {"method": "r²SCAN+rVV10", "program": "dft", "energy_above_hull_meV_per_atom": 105, "band_gap_eV": 1.18, "magnetic_order": "none"}, "notes_on_the_results": {"notes": ["At their nearest, the two edges' k-points lie 0.28 Å⁻¹ apart.", "The gap with spin–orbit coupling is HSE06's, less the 0.01 eV that the coupling takes from the gap in r²SCAN on this structure."]}, "run_times": {"this_property": ["HSE06 single point with band energies (6 atoms, 135 k-points, bands at 7 k-points): 23 s on 16 vCPUs (AMD EPYC).", "r²SCAN single point, 2 runs (6 atoms): 5 s (80 k-points) and 13 s (288 k-points) on 4 vCPUs (AMD EPYC).", "r²SCAN single point with band energies, 3 runs (6 atoms, 80 k-points): from 6 s (bands at 20 k-points) to 13 s (bands at 147 k-points) on 4 vCPUs (AMD EPYC), summing to 26 s.", "r²SCAN+SOC single point with band energies (6 atoms, 80 k-points, with a search for the band edges over many further k-points): 9 s on 16 vCPUs (AMD EPYC).", "Together these used 11 vCPU-minutes.", "Of these, the runs added for a study of the band edges with spin–orbit coupling (methods run: r²SCAN, r²SCAN+SOC) used 5.3 vCPU-minutes.", "A calculation may also rest on runs that weren't added for it."]}}